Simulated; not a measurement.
{"material": "amorphous Si₉₁Mg₉ oxynitride with 14% N", "family": "silicate glasses and oxynitrides", "design": {"base": "Si", "second": "Mg", "second_percent": 9, "third": null, "third_percent": 0, "fourth": null, "fourth_percent": 0, "nitrogen": 14}, "nominal_atomic_percent": {"Mg": 3.23, "N": 8.97, "O": 55.12, "Si": 32.67}, "method": "One cell of this glass, which learned potentials quenched from the melt and DFT then relaxed. One cell's values scatter about the glass's. Springs kept the hot anions from pairing. So fast a quench leaves more disorder than a real glass has, and the composition may really crystallise or unmix. VASP then calculated the cells in r²SCAN+rVV10 at one k-point, without spin. A cell counts as relaxed if no force is over 0.15 eV/Å. A learned potential proposes how the ions follow a strain or a field, and directions in which it slides are pinned. That can leave one cell's modulus a fifth too high. The moduli are Voigt's averages, an upper bound. Neighbours are counted within 1.32 times the cation's usual distance to its three nearest anions, and their means are over the cations. The mean bond length averages each kind of bond's median. The formation energy is from the elements' crystals and molecules, whose runs had their own cutoff and k-meshes, with no correction. The electrons' responses are plain r²SCAN's. The spectrum is of independent electrons on a finer mesh, with the empty bands raised by HSE06's shift. Tauc's line is fitted where α is 30,000 to 200,000 per cm, and no gap is given where it ends well below the cells' lowest transitions. The index is at 633 nm, from ε∞ in a finite field, with that spectrum's dispersion.", "check_against_measurements": {"summary": "Against measurements on dense films and bulk glasses of oxides and oxynitrides, this method's mean error, and its root-mean-square error in a change, were: density 1% low and 5% (45 cases); Young's modulus 18% low and 21% (29 cases); index 1% high and 3% (34 cases); dielectric constant κ 3% low and 37% (76 cases); Tauc gap 13% low and 23% (31 cases, and 1 with no value). Over amorphous materials of all sorts, they were 1% high and 2% for 50 bond lengths, and 1% high and 13% for 53 coordination numbers. No formation energy or thermal conductivity was compared.", "properties": {"density": {"bar": "met", "least_change_taken_as_resolved": "12%"}, "Young's modulus": {"bar": "missed, with an error in a change of 21% (23% among films), against a bar of 11% and 64% for predicting no change", "least_change_taken_as_resolved": "26%"}, "refractive index": {"bar": "missed, with an error in a change of 4.1% among films, against a bar of 3.5% and 19% for predicting no change", "least_change_taken_as_resolved": "7%"}, "dielectric constant κ": {"bar": "missed, with an error in a change of 37% (45% among films), against a bar of 15% and 90% for predicting no change", "least_change_taken_as_resolved": "45%"}, "Tauc gap": {"bar": "missed, with an error in a change of 23%, against a bar of 9% and 39% for predicting no change", "least_change_taken_as_resolved": "26%"}, "mean bond length": {"bar": "missed, with an error in a change of 2.7% among films, against a bar of 2% and 22% for predicting no change", "least_change_taken_as_resolved": "4%"}, "mean coordination number": {"bar": "missed, with an error in a change of 13% (15% among films), against a bar of 10% and 69% for predicting no change", "least_change_taken_as_resolved": "17%"}}}, "atoms_in_the_cell": {"Mg": 3, "N": 8, "O": 55, "Si": 32}, "density_g_per_cm3": 2.362, "youngs_modulus_gpa": 77.453, "mean_coordination": 3.971, "mean_bond_length_angstrom": 1.664, "formation_energy_ev_per_atom": -2.669, "bulk_modulus_gpa": 47.486, "shear_modulus_gpa": 31.532, "failures": [], "structure_from_the_learned_potential": {"cubic_cell_side_angstrom": 11.162, "positions_angstrom": {"Mg": [[9.981, 7.806, 0.945], [9.706, 4.378, 5.58], [0.442, 6.902, 9.852]], "N": [[7.291, 9.038, 3.132], [4.12, 4.846, 8.06], [1.658, 7.211, 4.262], [4.828, 6.913, 6.996], [2.657, 5.202, 5.539], [9.229, 2.344, 5.074], [1.214, 1.496, 9.888], [7.629, 3.215, 9.593]], "O": [[6.626, 0.874, 10.245], [9.809, 1.628, 9.055], [3.506, 6.939, 0.776], [10.98, 9.768, 6.284], [4.155, 0.586, 4.556], [1.654, 0.134, 7.509], [8.479, 6.703, 1.959], [3.513, 8.858, 10.048], [8.356, 10.061, 10.213], [3.03, 2.347, 8.07], [1.479, 2.794, 1.167], [4.171, 9.513, 7.451], [6.998, 6.907, 4.205], [2.24, 6.622, 9.685], [9.133, 5.448, 9.998], [8.652, 10.924, 5.758], [10.286, 9.534, 1.605], [5.926, 7.06, 1.661], [6.411, 9.897, 0.728], [2.281, 4.359, 3.043], [10.483, 0.571, 3.124], [2.872, 9.766, 2.998], [2.597, 3.815, 10.163], [10.827, 10.479, 9.417], [4.988, 2.935, 9.776], [3.57, 0.126, 9.283], [9.332, 4.29, 1.271], [8.995, 3.982, 7.746], [5.262, 2.705, 3.248], [7.802, 1.621, 7.319], [6.635, 1.312, 5.063], [6.926, 5.664, 8.422], [6.297, 8.964, 5.869], [8.827, 8.413, 5.42], [8.297, 0.148, 1.875], [9.404, 5.118, 3.881], [4.809, 4.651, 1.446], [2.233, 1.4, 3.143], [1.953, 10.287, 5.013], [2.061, 6.952, 7.114], [9.031, 9.242, 7.88], [10.999, 6.193, 0.444], [11.113, 3.805, 10.485], [0.225, 2.954, 3.607], [5.854, 9.786, 9.328], [4.0, 6.32, 3.258], [5.874, 0.205, 2.763], [6.388, 2.694, 0.853], [11.016, 5.722, 6.119], [10.375, 0.809, 0.44], [10.113, 8.094, 10.067], [3.889, 8.525, 5.068], [7.131, 4.496, 2.64], [0.409, 1.112, 5.44], [4.984, 6.724, 9.81]], "Si": [[8.656, 5.065, 2.538], [3.508, 7.257, 10.34], [2.831, 0.065, 3.803], [3.389, 5.924, 6.91], [5.345, 6.04, 8.39], [2.532, 8.697, 4.242], [8.112, 4.728, 8.979], [9.907, 11.059, 1.745], [2.35, 1.007, 8.687], [9.362, 9.612, 6.357], [7.138, 7.397, 2.634], [4.264, 9.852, 9.036], [8.611, 2.456, 8.411], [0.896, 10.945, 6.156], [9.588, 9.429, 9.386], [6.377, 2.446, 10.427], [5.908, 3.626, 2.064], [1.591, 2.9, 2.759], [10.552, 1.717, 4.278], [5.52, 1.247, 3.927], [1.251, 6.335, 5.81], [2.688, 5.677, 3.925], [1.341, 2.992, 10.741], [8.111, 1.309, 5.743], [7.002, 10.401, 2.157], [3.695, 3.508, 9.0], [4.556, 6.221, 1.737], [4.826, 8.494, 6.383], [6.816, 10.455, 10.426], [7.348, 8.416, 4.767], [10.813, 0.805, 10.046], [10.151, 4.901, 0.032]]}}, "structure_relaxed_by_dft": {"cubic_cell_side_angstrom": 11.134, "positions_angstrom": {"Mg": [[9.955, 7.785, 0.946], [9.69, 4.376, 5.591], [0.436, 6.869, 9.825]], "N": [[7.267, 9.016, 3.116], [4.119, 4.84, 8.038], [1.655, 7.195, 4.24], [4.823, 6.91, 6.983], [2.646, 5.202, 5.533], [9.2, 2.352, 5.077], [1.217, 1.487, 9.864], [7.634, 3.21, 9.586]], "O": [[6.626, 0.862, 10.201], [9.798, 1.609, 9.009], [3.471, 6.93, 0.784], [10.963, 9.72, 6.267], [4.129, 0.591, 4.568], [1.659, 0.116, 7.498], [8.459, 6.677, 1.95], [3.472, 8.822, 9.997], [8.333, 10.017, 10.193], [3.029, 2.342, 8.036], [1.452, 2.803, 1.165], [4.149, 9.511, 7.414], [6.958, 6.886, 4.189], [2.234, 6.554, 9.653], [9.121, 5.445, 9.987], [8.642, 10.896, 5.743], [10.234, 9.52, 1.598], [5.912, 7.045, 1.628], [6.383, 9.877, 0.726], [2.286, 4.359, 3.029], [10.463, 0.581, 3.118], [2.866, 9.746, 2.971], [2.613, 3.793, 10.146], [10.806, 10.435, 9.394], [5.0, 2.932, 9.74], [3.577, 0.134, 9.274], [9.32, 4.259, 1.276], [8.98, 3.975, 7.724], [5.235, 2.707, 3.25], [7.766, 1.611, 7.315], [6.616, 1.304, 5.054], [6.923, 5.664, 8.415], [6.293, 8.959, 5.857], [8.814, 8.379, 5.387], [8.26, 0.176, 1.887], [9.4, 5.111, 3.881], [4.798, 4.643, 1.426], [2.235, 1.401, 3.117], [1.951, 10.26, 4.995], [2.065, 6.982, 7.088], [9.003, 9.203, 7.855], [10.988, 6.175, 0.465], [11.09, 3.801, 10.435], [0.237, 2.96, 3.623], [5.832, 9.734, 9.302], [4.011, 6.304, 3.259], [5.83, 0.203, 2.766], [6.368, 2.671, 0.86], [10.982, 5.728, 6.138], [10.331, 0.819, 0.432], [10.084, 8.053, 10.045], [3.891, 8.508, 5.035], [7.114, 4.483, 2.636], [0.403, 1.104, 5.437], [4.971, 6.7, 9.804]], "Si": [[8.643, 5.045, 2.54], [3.484, 7.225, 10.314], [2.823, 0.067, 3.782], [3.38, 5.922, 6.898], [5.338, 6.034, 8.372], [2.527, 8.677, 4.219], [8.105, 4.722, 8.967], [9.869, 11.051, 1.744], [2.355, 1.004, 8.665], [9.343, 9.574, 6.332], [7.113, 7.377, 2.617], [4.243, 9.824, 9.004], [8.594, 2.446, 8.392], [0.897, 10.909, 6.144], [9.562, 9.389, 9.362], [6.375, 2.43, 10.403], [5.887, 3.616, 2.061], [1.587, 2.905, 2.753], [10.521, 1.724, 4.277], [5.49, 1.248, 3.931], [1.241, 6.343, 5.8], [2.686, 5.671, 3.919], [1.343, 2.987, 10.709], [8.088, 1.306, 5.739], [6.97, 10.387, 2.154], [3.701, 3.498, 8.97], [4.537, 6.211, 1.729], [4.817, 8.485, 6.359], [6.793, 10.414, 10.392], [7.327, 8.395, 4.747], [10.793, 0.792, 10.017], [10.139, 4.883, 0.044]]}}, "run_times": ["melt and quench on the learned potential PET-MAD-S 1.6 (with VASP's single points, to correct its pressure), 6 runs (95 to 105 atoms): 3,363 to 9,855 s each on 4 vCPUs (AMD EPYC, Intel Xeon).", "r²SCAN+rVV10 relaxation in VASP, 6 runs (95 to 105 atoms): 232 to 525 s each on 16 vCPUs (AMD EPYC, Intel Xeon).", "r²SCAN response to a field in VASP, 4 runs (95 to 105 atoms): 604 to 1,524 s each on 16 vCPUs (AMD EPYC, Intel Xeon).", "r²SCAN response to a field in VASP (again, by damped steps, as the Born charges had missed their sum rule), 3 runs (95 to 103 atoms): 1,316 to 1,621 s each on 16 vCPUs (Intel Xeon).", "r²SCAN+rVV10 force constants in VASP, 4 runs (95 to 105 atoms): 512 to 694 s each on 16 vCPUs (Intel Xeon).", "r²SCAN+rVV10 elastic constants in VASP, 6 runs (95 to 105 atoms): 519 to 997 s each on 16 vCPUs (AMD EPYC, Intel Xeon).", "HSE06 levels in VASP, 4 runs (95 to 105 atoms): 119 to 170 s each on 16 vCPUs (AMD EPYC).", "r²SCAN optical spectrum in VASP, 4 runs (95 to 105 atoms): 492 to 1,409 s each on 16 vCPUs (AMD EPYC, Intel Xeon)."]}